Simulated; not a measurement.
{"material": "amorphous B₁O₀.₉₁N₀.₃₉ on GaN", "family": "amorphous insulators on GaN and silicon carbide", "design": {"channel": "GaN", "host": "B", "guest": null, "share": 0.5, "nitrogen": 0.3}, "what": "one periodic stack of amorphous B₁O₀.₉₁N₀.₃₉ and GaN(0001), with two interfaces", "formula": "Ga120B63H18N147O63", "method": "Quenched from the melt with the learned potential PET-MAD, and partly relaxed in r²SCAN with the channel's inner planes held. The barriers use this stack's line-up, HSE06 edges for the channel, and dielectric-dependent PBE0 edges for the vibrating glass. The channel is two mirrored halves, whose backs are capped with hydrogen and face each other across a gap.", "check_against_measurements": {"summary": "Barriers for holes were compared with 18 photoemission values from three groups, mostly of simple oxides on GaN. A change of insulator within one group's values was 0.63 eV off, against 1.03 eV for predicting no change, but among the metal oxides alone it was hardly better than predicting no change. Barriers for electrons failed the same check (1.6 eV off, no better than no change), and oxynitrides, the interface's own dipole and the other properties are unchecked.", "properties": {"barrier for holes": {"bar": "missed, with an error in a change of 0.63 eV, where 0.5 was allowed and predicting no change gives 1.03", "least_change_taken_as_resolved": "0.65 eV"}}, "failed": {"barrier for electrons": "an error in a change of 1.63 eV, against a bar of 0.50 and 1.60 for predicting no change"}}, "known_limit": "Against 12 measured cases on GaN and SiC, ten of this method's conduction edges were within about 0.8 eV, as often high as low. MgO's was about 3 eV too low, and that of an oxide of Al and Ti 1.5 eV too high. So a change in the barrier for electrons between insulators was no better than predicting none.", "caveats": ["By our own rule, a cell is partly crystallised if its cations' strongest Bragg peak is over half a perfect crystal's. Glassy ones have 0.15 to 0.4 of it, and some lie between.", "The hybrid's gaps of these glasses can miss those of real films by about 2 eV either way. Silica's is 9.9 eV against a measured 8.9 (Afanas'ev and Stesmans, 2000), and MgO's barriers on GaN are 2.3 eV for holes and 0.1 for electrons, against a measured 1.2 and 2.8 (Supardan and colleagues, 2019)."], "quench_ps": 13.8, "partly_crystallised": false, "strongest_bragg_peak_of_the_cations": 0.12, "barriers_ev": {"electrons": 4.018, "holes": 0.936}, "r2scan_gap_at_one_k_point_ev": 1.227, "largest_force_left_ev_angstrom": 0.076, "structure_from_learned_potential": {"lattice_angstrom": [[9.567, 5.524, 0.0], [-9.567, 5.524, 0.0], [0.0, 0.0, 48.733]], "sites_fractional": [["Ga", 0.9966, 0.4985, 0.5753], ["Ga", 0.1649, 0.8313, 0.5748], ["Ga", 0.9998, 0.9992, 0.575], ["Ga", 0.1612, 0.3319, 0.573], ["Ga", 0.3306, 0.668, 0.5695], ["Ga", 0.3234, 0.1603, 0.5762], ["Ga", 0.5031, 0.4982, 0.5764], ["Ga", 0.6794, 0.8378, 0.5757], ["Ga", 0.4977, 0.0018, 0.5747], ["Ga", 0.6609, 0.3272, 0.576], ["Ga", 0.8386, 0.6683, 0.5759], ["Ga", 0.8337, 0.1659, 0.5733], ["N", 0.1625, 0.6628, 0.561], ["N", 0.3327, 0.9997, 0.562], ["N", 0.1644, 0.1692, 0.5614], ["N", 0.3348, 0.5007, 0.5637], ["N", 0.503, 0.834, 0.5645], ["N", 0.4936, 0.3275, 0.5633], ["N", 0.6688, 0.6652, 0.5632], ["N", 0.836, 0.0019, 0.5606], ["N", 0.6645, 0.1635, 0.5618], ["N", 0.8284, 0.4954, 0.5632], ["N", 0.0028, 0.8353, 0.5615], ["N", 0.9981, 0.3349, 0.5611], ["Ga", 0.1644, 0.6661, 0.5212], ["Ga", 0.3332, 0.0005, 0.5222], ["Ga", 0.1663, 0.1662, 0.5219], ["Ga", 0.3341, 0.4987, 0.5219], ["Ga", 0.5025, 0.8354, 0.5222], ["Ga", 0.4989, 0.3317, 0.5229], ["Ga", 0.6675, 0.6664, 0.5228], ["Ga", 0.8343, 0.0006, 0.5216], ["Ga", 0.6667, 0.1669, 0.522], ["Ga", 0.8323, 0.4991, 0.5228], ["Ga", 0.0003, 0.8339, 0.522], ["Ga", 0.9994, 0.3336, 0.5216], ["N", 0.0, 0.5, 0.5093], ["N", 0.1667, 0.8333, 0.5093], ["N", 0.0, 0.0, 0.5093], ["N", 0.1667, 0.3333, 0.5093], ["N", 0.3333, 0.6667, 0.5093], ["N", 0.3333, 0.1667, 0.5093], ["N", 0.5, 0.5, 0.5093], ["N", 0.6667, 0.8333, 0.5093], ["N", 0.5, 0.0, 0.5093], ["N", 0.6667, 0.3333, 0.5093], ["N", 0.8333, 0.6667, 0.5093], ["N", 0.8333, 0.1667, 0.5093], ["Ga", 0.0, 0.5, 0.4692], ["Ga", 0.1667, 0.8333, 0.4692], ["Ga", 0.0, 0.0, 0.4692], ["Ga", 0.1667, 0.3333, 0.4692], ["Ga", 0.3333, 0.6667, 0.4692], ["Ga", 0.3333, 0.1667, 0.4692], ["Ga", 0.5, 0.5, 0.4692], ["Ga", 0.6667, 0.8333, 0.4692], ["Ga", 0.5, 0.0, 0.4692], ["Ga", 0.6667, 0.3333, 0.4692], ["Ga", 0.8333, 0.6667, 0.4692], ["Ga", 0.8333, 0.1667, 0.4692], ["N", 0.1667, 0.6667, 0.456], ["N", 0.3333, 1.0, 0.456], ["N", 0.1667, 0.1667, 0.456], ["N", 0.3333, 0.5, 0.456], ["N", 0.5, 0.8333, 0.456], ["N", 0.5, 0.3333, 0.456], ["N", 0.6667, 0.6667, 0.456], ["N", 0.8333, 1.0, 0.456], ["N", 0.6667, 0.1667, 0.456], ["N", 0.8333, 0.5, 0.456], ["N", 0.0, 0.8333, 0.456], ["N", 1.0, 0.3333, 0.456], ["Ga", 0.1667, 0.6667, 0.4159], ["Ga", 0.3333, 1.0, 0.4159], ["Ga", 0.1667, 0.1667, 0.4159], ["Ga", 0.3333, 0.5, 0.4159], ["Ga", 0.5, 0.8333, 0.4159], ["Ga", 0.5, 0.3333, 0.4159], ["Ga", 0.6667, 0.6667, 0.4159], ["Ga", 0.8333, 1.0, 0.4159], ["Ga", 0.6667, 0.1667, 0.4159], ["Ga", 0.8333, 0.5, 0.4159], ["Ga", 0.0, 0.8333, 0.4159], ["Ga", 1.0, 0.3333, 0.4159], ["N", 0.0, 0.5, 0.4027], ["N", 0.1667, 0.8333, 0.4027], ["N", 0.0, 0.0, 0.4027], ["N", 0.1667, 0.3333, 0.4027], ["N", 0.3333, 0.6667, 0.4027], ["N", 0.3333, 0.1667, 0.4027], ["N", 0.5, 0.5, 0.4027], ["N", 0.6667, 0.8333, 0.4027], ["N", 0.5, 0.0, 0.4027], ["N", 0.6667, 0.3333, 0.4027], ["N", 0.8333, 0.6667, 0.4027], ["N", 0.8333, 0.1667, 0.4027], ["Ga", 0.0, 0.5, 0.3626], ["Ga", 0.1667, 0.8333, 0.3626], ["Ga", 0.0, 0.0, 0.3626], ["Ga", 0.1667, 0.3333, 0.3626], ["Ga", 0.3333, 0.6667, 0.3626], ["Ga", 0.3333, 0.1667, 0.3626], ["Ga", 0.5, 0.5, 0.3626], ["Ga", 0.6667, 0.8333, 0.3626], ["Ga", 0.5, 0.0, 0.3626], ["Ga", 0.6667, 0.3333, 0.3626], ["Ga", 0.8333, 0.6667, 0.3626], ["Ga", 0.8333, 0.1667, 0.3626], ["N", 0.1667, 0.6667, 0.3494], ["N", 0.3333, 1.0, 0.3494], ["N", 0.1667, 0.1667, 0.3494], ["N", 0.3333, 0.5, 0.3494], ["N", 0.5, 0.8333, 0.3494], ["N", 0.5, 0.3333, 0.3494], ["N", 0.6667, 0.6667, 0.3494], ["N", 0.8333, 1.0, 0.3494], ["N", 0.6667, 0.1667, 0.3494], ["N", 0.8333, 0.5, 0.3494], ["N", 0.0, 0.8333, 0.3494], ["N", 1.0, 0.3333, 0.3494], ["H", 0.3333, 1.0, 0.3285], ["H", 0.1667, 0.1667, 0.3285], ["H", 0.3333, 0.5, 0.3285], ["H", 0.5, 0.8333, 0.3285], ["H", 0.6667, 0.6667, 0.3285], ["H", 0.6667, 0.1667, 0.3285], ["H", 0.8333, 0.5, 0.3285], ["H", 0.0, 0.8333, 0.3285], ["H", 1.0, 0.3333, 0.3285], ["Ga", 0.9965, 0.4967, 0.0052], ["Ga", 0.1771, 0.8303, 0.9955], ["Ga", 0.0243, 0.0024, 0.9965], ["Ga", 0.1654, 0.3336, 0.0019], ["Ga", 0.3233, 0.6777, 0.9984], ["Ga", 0.3161, 0.1534, 0.9972], ["Ga", 0.4975, 0.5009, 0.9971], ["Ga", 0.6591, 0.8204, 0.9969], ["Ga", 0.4997, 0.9974, 0.0009], ["Ga", 0.6683, 0.3375, 0.0014], ["Ga", 0.8354, 0.668, 0.0014], ["Ga", 0.8355, 0.1602, 0.0067], ["N", 0.1569, 0.6602, 0.0163], ["N", 0.3356, 0.9984, 0.0127], ["N", 0.167, 0.1733, 0.0151], ["N", 0.3322, 0.5076, 0.011], ["N", 0.5021, 0.8326, 0.0126], ["N", 0.4953, 0.3284, 0.0103], ["N", 0.6649, 0.6622, 0.013], ["N", 0.8373, 0.9913, 0.0085], ["N", 0.6703, 0.1694, 0.0122], ["N", 0.8307, 0.4988, 0.0145], ["N", 0.0067, 0.8307, 0.0117], ["N", 0.9968, 0.3292, 0.0155], ["Ga", 0.1669, 0.6676, 0.0546], ["Ga", 0.3322, 0.9994, 0.0525], ["Ga", 0.167, 0.1672, 0.0538], ["Ga", 0.3339, 0.5023, 0.0521], ["Ga", 0.5, 0.8323, 0.0528], ["Ga", 0.4975, 0.3325, 0.052], ["Ga", 0.6657, 0.6655, 0.0529], ["Ga", 0.8343, 0.9956, 0.0527], ["Ga", 0.6654, 0.1669, 0.054], ["Ga", 0.833, 0.5006, 0.0545], ["Ga", 0.0027, 0.8332, 0.0521], ["Ga", 0.0016, 0.3341, 0.0552], ["N", 0.0, 0.5, 0.0664], ["N", 0.1667, 0.8333, 0.0664], ["N", 0.0, 0.0, 0.0664], ["N", 0.1667, 0.3333, 0.0664], ["N", 0.3333, 0.6667, 0.0664], ["N", 0.3333, 0.1667, 0.0664], ["N", 0.5, 0.5, 0.0664], ["N", 0.6667, 0.8333, 0.0664], ["N", 0.5, 0.0, 0.0664], ["N", 0.6667, 0.3333, 0.0664], ["N", 0.8333, 0.6667, 0.0664], ["N", 0.8333, 0.1667, 0.0664], ["Ga", 0.0, 0.5, 0.1066], ["Ga", 0.1667, 0.8333, 0.1066], ["Ga", 0.0, 0.0, 0.1066], ["Ga", 0.1667, 0.3333, 0.1066], ["Ga", 0.3333, 0.6667, 0.1066], ["Ga", 0.3333, 0.1667, 0.1066], ["Ga", 0.5, 0.5, 0.1066], ["Ga", 0.6667, 0.8333, 0.1066], ["Ga", 0.5, 0.0, 0.1066], ["Ga", 0.6667, 0.3333, 0.1066], ["Ga", 0.8333, 0.6667, 0.1066], ["Ga", 0.8333, 0.1667, 0.1066], ["N", 0.1667, 0.6667, 0.1197], ["N", 0.3333, 1.0, 0.1197], ["N", 0.1667, 0.1667, 0.1197], ["N", 0.3333, 0.5, 0.1197], ["N", 0.5, 0.8333, 0.1197], ["N", 0.5, 0.3333, 0.1197], ["N", 0.6667, 0.6667, 0.1197], ["N", 0.8333, 1.0, 0.1197], ["N", 0.6667, 0.1667, 0.1197], ["N", 0.8333, 0.5, 0.1197], ["N", 0.0, 0.8333, 0.1197], ["N", 1.0, 0.3333, 0.1197], ["Ga", 0.1667, 0.6667, 0.1599], ["Ga", 0.3333, 1.0, 0.1599], ["Ga", 0.1667, 0.1667, 0.1599], ["Ga", 0.3333, 0.5, 0.1599], ["Ga", 0.5, 0.8333, 0.1599], ["Ga", 0.5, 0.3333, 0.1599], ["Ga", 0.6667, 0.6667, 0.1599], ["Ga", 0.8333, 1.0, 0.1599], ["Ga", 0.6667, 0.1667, 0.1599], ["Ga", 0.8333, 0.5, 0.1599], ["Ga", 0.0, 0.8333, 0.1599], ["Ga", 1.0, 0.3333, 0.1599], ["N", 0.0, 0.5, 0.173], ["N", 0.1667, 0.8333, 0.173], ["N", 0.0, 0.0, 0.173], ["N", 0.1667, 0.3333, 0.173], ["N", 0.3333, 0.6667, 0.173], ["N", 0.3333, 0.1667, 0.173], ["N", 0.5, 0.5, 0.173], ["N", 0.6667, 0.8333, 0.173], ["N", 0.5, 0.0, 0.173], ["N", 0.6667, 0.3333, 0.173], ["N", 0.8333, 0.6667, 0.173], ["N", 0.8333, 0.1667, 0.173], ["Ga", 0.0, 0.5, 0.2132], ["Ga", 0.1667, 0.8333, 0.2132], ["Ga", 0.0, 0.0, 0.2132], ["Ga", 0.1667, 0.3333, 0.2132], ["Ga", 0.3333, 0.6667, 0.2132], ["Ga", 0.3333, 0.1667, 0.2132], ["Ga", 0.5, 0.5, 0.2132], ["Ga", 0.6667, 0.8333, 0.2132], ["Ga", 0.5, 0.0, 0.2132], ["Ga", 0.6667, 0.3333, 0.2132], ["Ga", 0.8333, 0.6667, 0.2132], ["Ga", 0.8333, 0.1667, 0.2132], ["N", 0.1667, 0.6667, 0.2263], ["N", 0.3333, 1.0, 0.2263], ["N", 0.1667, 0.1667, 0.2263], ["N", 0.3333, 0.5, 0.2263], ["N", 0.5, 0.8333, 0.2263], ["N", 0.5, 0.3333, 0.2263], ["N", 0.6667, 0.6667, 0.2263], ["N", 0.8333, 1.0, 0.2263], ["N", 0.6667, 0.1667, 0.2263], ["N", 0.8333, 0.5, 0.2263], ["N", 0.0, 0.8333, 0.2263], ["N", 1.0, 0.3333, 0.2263], ["H", 0.3333, 1.0, 0.2472], ["H", 0.1667, 0.1667, 0.2472], ["H", 0.3333, 0.5, 0.2472], ["H", 0.5, 0.8333, 0.2472], ["H", 0.6667, 0.6667, 0.2472], ["H", 0.6667, 0.1667, 0.2472], ["H", 0.8333, 0.5, 0.2472], ["H", 0.0, 0.8333, 0.2472], ["H", 1.0, 0.3333, 0.2472], ["O", 0.5348, 0.2823, 0.7364], ["O", 0.0985, 0.439, 0.7554], ["B", 0.9325, 0.6518, 0.7684], ["O", 0.2021, 0.882, 0.7481], ["B", 0.8993, 0.6367, 0.8731], ["O", 0.552, 0.0716, 0.8623], ["B", 0.8831, 0.185, 0.8335], ["B", 0.7981, 0.1342, 0.6356], ["O", 0.7857, 0.5129, 0.8239], ["N", 0.7577, 0.877, 0.789], ["N", 0.7717, 0.6458, 0.8776], ["B", 0.1055, 0.428, 0.9561], ["N", 0.5838, 0.701, 0.8655], ["O", 0.8381, 0.6941, 0.6543], ["N", 0.1648, 0.0341, 0.9693], ["O", 0.056, 0.3634, 0.6508], ["O", 0.7931, 0.553, 0.6939], ["B", 0.5329, 0.6867, 0.8937], ["B", 0.8639, 0.4525, 0.7415], ["O", 0.9168, 0.6846, 0.6094], ["B", 0.4419, 0.3173, 0.7916], ["O", 0.0213, 0.3881, 0.8007], ["B", 0.4544, 0.9263, 0.6358], ["O", 0.5756, 0.2848, 0.6877], ["O", 0.5165, 0.035, 0.6149], ["B", 0.6593, 0.3932, 0.8224], ["N", 0.504, 0.8347, 0.6397], ["O", 0.3614, 0.6527, 0.6761], ["B", 0.0924, 0.6466, 0.8549], ["B", 0.4386, 0.0441, 0.8514], ["B", 0.1166, 0.2922, 0.6393], ["O", 0.2202, 0.6766, 0.7387], ["B", 0.5753, 0.6525, 0.9455], ["N", 0.3182, 0.0155, 0.8393], ["B", 0.6886, 0.7855, 0.8125], ["O", 0.8354, 0.7579, 0.7153], ["N", 0.8005, 0.9268, 0.7396], ["N", 0.1874, 0.6768, 0.8787], ["O", 0.6232, 0.7726, 0.96], ["N", 0.1621, 0.2846, 0.8849], ["O", 0.4092, 0.691, 0.8979], ["B", 0.8369, 0.0693, 0.7454], ["B", 0.3723, 0.6115, 0.702], ["B", 0.5882, 0.0474, 0.9408], ["B", 0.9436, 0.7268, 0.6356], ["O", 0.0038, 0.9947, 0.7101], ["O", 0.3313, 0.2049, 0.8062], ["B", 0.2183, 0.1386, 0.9487], ["B", 0.7624, 0.5343, 0.949], ["O", 0.6248, 0.6905, 0.7561], ["B", 0.8365, 0.0258, 0.7938], ["O", 0.2293, 0.091, 0.7292], ["O", 0.398, 0.2561, 0.6584], ["B", 0.7232, 0.8277, 0.7614], ["B", 0.9994, 0.4148, 0.7748], ["O", 0.892, 0.0833, 0.8189], ["N", 0.8583, 0.3408, 0.9217], ["O", 0.7596, 0.178, 0.8356], ["B", 0.0904, 0.2991, 0.8665], ["B", 0.1862, 0.5365, 0.7375], ["N", 0.2998, 0.9524, 0.7024], ["B", 0.7774, 0.2272, 0.7209], ["B", 0.1672, 0.7468, 0.7529], ["O", 0.7489, 0.4027, 0.9599], ["B", 0.1229, 0.1078, 0.7199], ["O", 0.0877, 0.5625, 0.834], ["O", 0.2464, 0.1017, 0.6107], ["N", 0.7296, 0.8676, 0.613], ["B", 0.5802, 0.2444, 0.7134], ["B", 0.0595, 0.4154, 0.6244], ["N", 0.3326, 0.9131, 0.6505], ["O", 0.6449, 0.2872, 0.613], ["N", 0.7574, 0.2869, 0.8806], ["O", 0.822, 0.6499, 0.9637], ["O", 0.0226, 0.4978, 0.6129], ["B", 0.7497, 0.5799, 0.6695], ["N", 0.9394, 0.556, 0.8908], ["B", 0.5105, 0.7346, 0.8454], ["B", 0.6866, 0.2196, 0.8543], ["O", 0.1153, 0.3189, 0.9645], ["N", 0.8755, 0.5882, 0.741], ["B", 0.2214, 0.3605, 0.7071], ["B", 0.2848, 0.2677, 0.6639], ["B", 0.8605, 0.3886, 0.9483], ["B", 0.3273, 0.1148, 0.8232], ["B", 0.4574, 0.7063, 0.6558], ["O", 0.5695, 0.3951, 0.8024], ["N", 0.0118, 0.3088, 0.8456], ["O", 0.3508, 0.3859, 0.9178], ["B", 0.803, 0.6373, 0.8132], ["O", 0.8427, 0.0498, 0.647], ["O", 0.7266, 0.5279, 0.9223], ["N", 0.5457, 0.6619, 0.6428], ["N", 0.4994, 0.5139, 0.9578], ["O", 0.1149, 0.6814, 0.9271], ["O", 0.5235, 0.4883, 0.728], ["O", 0.8584, 0.6774, 0.7874], ["B", 0.549, 0.6213, 0.7336], ["O", 0.4105, 0.3447, 0.7666], ["O", 0.6961, 0.157, 0.647], ["N", 0.9955, 0.0169, 0.6134], ["O", 0.0795, 0.806, 0.6453], ["O", 0.8474, 0.1579, 0.7251], ["N", 0.6475, 0.0869, 0.9172], ["O", 0.6366, 0.1589, 0.7177], ["N", 0.6079, 0.6607, 0.9147], ["B", 0.0874, 0.639, 0.9009], ["B", 0.8809, 0.8941, 0.7211], ["O", 0.8469, 0.1922, 0.6104], ["B", 0.3293, 0.699, 0.8769], ["N", 0.1616, 0.1987, 0.6469], ["O", 0.6184, 0.2818, 0.8384], ["O", 0.0032, 0.7055, 0.8534], ["B", 0.4025, 0.39, 0.9437], ["B", 0.6088, 0.7983, 0.6297], ["O", 0.8595, 0.1154, 0.7721], ["B", 0.8567, 0.4092, 0.8958], ["B", 0.5291, 0.3446, 0.6694], ["B", 0.1366, 0.1004, 0.6237], ["N", 0.61, 0.4846, 0.6596], ["O", 0.2947, 0.3607, 0.684], ["N", 0.2613, 0.758, 0.9693], ["B", 0.3192, 0.9355, 0.6775], ["O", 0.1382, 0.3532, 0.6119], ["O", 0.4994, 0.6795, 0.715], ["O", 0.3858, 0.7276, 0.8508], ["B", 0.5583, 0.5384, 0.6375], ["O", 0.2294, 0.8131, 0.6081], ["O", 0.5245, 0.0153, 0.9635], ["O", 0.8755, 0.4057, 0.7676], ["O", 0.1359, 0.2382, 0.72], ["N", 0.2505, 0.4981, 0.7159], ["B", 0.4923, 0.3741, 0.7435], ["B", 0.7413, 0.217, 0.907], ["O", 0.5217, 0.476, 0.613], ["O", 0.5661, 0.7784, 0.8199], ["O", 0.0677, 0.684, 0.7734], ["B", 0.2272, 0.2713, 0.9086], ["B", 0.2448, 0.9732, 0.7262], ["B", 0.8606, 0.9778, 0.6247], ["B", 0.8379, 0.6364, 0.7165], ["B", 0.1998, 0.6713, 0.9469], ["B", 0.6247, 0.1721, 0.6251], ["O", 0.8458, 0.3721, 0.7193], ["O", 0.9783, 0.4353, 0.965], ["O", 0.3492, 0.2598, 0.957], ["O", 0.2058, 0.5448, 0.9444], ["B", 0.2052, 0.842, 0.6336], ["N", 0.7412, 0.7081, 0.8277], ["B", 0.7037, 0.6154, 0.9054], ["B", 0.7022, 0.6856, 0.8571], ["B", 0.0445, 0.4278, 0.8274], ["O", 0.1696, 0.1469, 0.9233]]}, "structure_after_r2scan": {"lattice_angstrom": [[9.567, 5.524, 0.0], [-9.567, 5.524, 0.0], [0.0, 0.0, 48.733]], "sites_fractional": [["Ga", 0.9982, 0.501, 0.5754], ["Ga", 0.1682, 0.8345, 0.5751], ["Ga", 0.002, 0.0024, 0.576], ["Ga", 0.1626, 0.335, 0.5736], ["Ga", 0.3324, 0.6707, 0.5704], ["Ga", 0.3252, 0.1636, 0.5769], ["Ga", 0.5058, 0.502, 0.5782], ["Ga", 0.6821, 0.8412, 0.5764], ["Ga", 0.499, 0.0052, 0.5756], ["Ga", 0.6625, 0.331, 0.5766], ["Ga", 0.8397, 0.6709, 0.5775], ["Ga", 0.8345, 0.1686, 0.5739], ["N", 0.1646, 0.6655, 0.5611], ["N", 0.3346, 0.0031, 0.5622], ["N", 0.166, 0.172, 0.5617], ["N", 0.337, 0.5034, 0.564], ["N", 0.5048, 0.8373, 0.5647], ["N", 0.4952, 0.3316, 0.5638], ["N", 0.6704, 0.668, 0.5637], ["N", 0.8385, 0.0053, 0.5609], ["N", 0.6654, 0.1665, 0.562], ["N", 0.8304, 0.4992, 0.5637], ["N", 0.0038, 0.8366, 0.5625], ["N", 0.9994, 0.3372, 0.5612], ["Ga", 0.1648, 0.6663, 0.5214], ["Ga", 0.3336, 0.001, 0.5225], ["Ga", 0.1664, 0.1665, 0.5223], ["Ga", 0.3346, 0.4991, 0.5224], ["Ga", 0.5028, 0.8359, 0.5226], ["Ga", 0.4989, 0.3324, 0.5235], ["Ga", 0.6677, 0.6665, 0.5234], ["Ga", 0.8347, 0.001, 0.5219], ["Ga", 0.6667, 0.1672, 0.5224], ["Ga", 0.8323, 0.4999, 0.5232], ["Ga", 0.0001, 0.8339, 0.5227], ["Ga", 0.9995, 0.3338, 0.5218], ["N", 0.0, 0.5, 0.5093], ["N", 0.1667, 0.8333, 0.5093], ["N", 0.0, 0.0, 0.5093], ["N", 0.1667, 0.3333, 0.5093], ["N", 0.3333, 0.6667, 0.5093], ["N", 0.3333, 0.1667, 0.5093], ["N", 0.5, 0.5, 0.5093], ["N", 0.6667, 0.8333, 0.5093], ["N", 0.5, 0.0, 0.5093], ["N", 0.6667, 0.3333, 0.5093], ["N", 0.8333, 0.6667, 0.5093], ["N", 0.8333, 0.1667, 0.5093], ["Ga", 0.0, 0.5, 0.4692], ["Ga", 0.1667, 0.8333, 0.4692], ["Ga", 0.0, 0.0, 0.4692], ["Ga", 0.1667, 0.3333, 0.4692], ["Ga", 0.3333, 0.6667, 0.4692], ["Ga", 0.3333, 0.1667, 0.4692], ["Ga", 0.5, 0.5, 0.4692], ["Ga", 0.6667, 0.8333, 0.4692], ["Ga", 0.5, 0.0, 0.4692], ["Ga", 0.6667, 0.3333, 0.4692], ["Ga", 0.8333, 0.6667, 0.4692], ["Ga", 0.8333, 0.1667, 0.4692], ["N", 0.1667, 0.6667, 0.456], ["N", 0.3333, 1.0, 0.456], ["N", 0.1667, 0.1667, 0.456], ["N", 0.3333, 0.5, 0.456], ["N", 0.5, 0.8333, 0.456], ["N", 0.5, 0.3333, 0.456], ["N", 0.6667, 0.6667, 0.456], ["N", 0.8333, 1.0, 0.456], ["N", 0.6667, 0.1667, 0.456], ["N", 0.8333, 0.5, 0.456], ["N", 0.0, 0.8333, 0.456], ["N", 1.0, 0.3333, 0.456], ["Ga", 0.1667, 0.6667, 0.4159], ["Ga", 0.3333, 1.0, 0.4159], ["Ga", 0.1667, 0.1667, 0.4159], ["Ga", 0.3333, 0.5, 0.4159], ["Ga", 0.5, 0.8333, 0.4159], ["Ga", 0.5, 0.3333, 0.4159], ["Ga", 0.6667, 0.6667, 0.4159], ["Ga", 0.8333, 1.0, 0.4159], ["Ga", 0.6667, 0.1667, 0.4159], ["Ga", 0.8333, 0.5, 0.4159], ["Ga", 0.0, 0.8333, 0.4159], ["Ga", 1.0, 0.3333, 0.4159], ["N", 0.0, 0.5, 0.4027], ["N", 0.1667, 0.8333, 0.4027], ["N", 0.0, 0.0, 0.4027], ["N", 0.1667, 0.3333, 0.4027], ["N", 0.3333, 0.6667, 0.4027], ["N", 0.3333, 0.1667, 0.4027], ["N", 0.5, 0.5, 0.4027], ["N", 0.6667, 0.8333, 0.4027], ["N", 0.5, 0.0, 0.4027], ["N", 0.6667, 0.3333, 0.4027], ["N", 0.8333, 0.6667, 0.4027], ["N", 0.8333, 0.1667, 0.4027], ["Ga", 0.0, 0.5, 0.3626], ["Ga", 0.1667, 0.8333, 0.3626], ["Ga", 0.0, 0.0, 0.3626], ["Ga", 0.1667, 0.3333, 0.3626], ["Ga", 0.3333, 0.6667, 0.3626], ["Ga", 0.3333, 0.1667, 0.3626], ["Ga", 0.5, 0.5, 0.3626], ["Ga", 0.6667, 0.8333, 0.3626], ["Ga", 0.5, 0.0, 0.3626], ["Ga", 0.6667, 0.3333, 0.3626], ["Ga", 0.8333, 0.6667, 0.3626], ["Ga", 0.8333, 0.1667, 0.3626], ["N", 0.1667, 0.6667, 0.3494], ["N", 0.3333, 1.0, 0.3494], ["N", 0.1667, 0.1667, 0.3494], ["N", 0.3333, 0.5, 0.3494], ["N", 0.5, 0.8333, 0.3494], ["N", 0.5, 0.3333, 0.3494], ["N", 0.6667, 0.6667, 0.3494], ["N", 0.8333, 1.0, 0.3494], ["N", 0.6667, 0.1667, 0.3494], ["N", 0.8333, 0.5, 0.3494], ["N", 0.0, 0.8333, 0.3494], ["N", 1.0, 0.3333, 0.3494], ["H", 0.3333, 1.0, 0.3285], ["H", 0.1667, 0.1667, 0.3285], ["H", 0.3333, 0.5, 0.3285], ["H", 0.5, 0.8333, 0.3285], ["H", 0.6667, 0.6667, 0.3285], ["H", 0.6667, 0.1667, 0.3285], ["H", 0.8333, 0.5, 0.3285], ["H", 0.0, 0.8333, 0.3285], ["H", 1.0, 0.3333, 0.3285], ["Ga", 0.9973, 0.498, 0.0053], ["Ga", 0.1799, 0.8456, 0.9919], ["Ga", 0.022, 0.999, 0.9973], ["Ga", 0.1651, 0.3337, 0.0019], ["Ga", 0.3224, 0.6808, 0.9982], ["Ga", 0.3201, 0.1557, 0.9981], ["Ga", 0.4962, 0.499, 0.9977], ["Ga", 0.6565, 0.8169, 0.9969], ["Ga", 0.4984, 0.9999, 0.0006], ["Ga", 0.6687, 0.3358, 0.0011], ["Ga", 0.8338, 0.6655, 0.0016], ["Ga", 0.8373, 0.1608, 0.0062], ["N", 0.1566, 0.6624, 0.0157], ["N", 0.3358, 1.0, 0.0134], ["N", 0.1671, 0.1727, 0.0148], ["N", 0.3318, 0.5081, 0.0112], ["N", 0.5029, 0.8357, 0.0122], ["N", 0.4972, 0.3289, 0.0111], ["N", 0.6637, 0.6608, 0.0134], ["N", 0.8361, 0.9901, 0.0086], ["N", 0.6715, 0.1684, 0.0125], ["N", 0.8303, 0.4972, 0.0148], ["N", 0.0036, 0.8281, 0.0121], ["N", 0.9972, 0.3295, 0.0158], ["Ga", 0.1667, 0.6681, 0.0538], ["Ga", 0.3315, 0.9986, 0.0526], ["Ga", 0.167, 0.1673, 0.0537], ["Ga", 0.3337, 0.5026, 0.0519], ["Ga", 0.4999, 0.833, 0.0525], ["Ga", 0.4982, 0.3325, 0.0521], ["Ga", 0.6657, 0.6654, 0.0529], ["Ga", 0.8341, 0.9952, 0.0524], ["Ga", 0.6655, 0.1668, 0.0537], ["Ga", 0.833, 0.5005, 0.0543], ["Ga", 0.0026, 0.8322, 0.052], ["Ga", 0.0015, 0.3342, 0.0551], ["N", 0.0, 0.5, 0.0664], ["N", 0.1667, 0.8333, 0.0664], ["N", 0.0, 0.0, 0.0664], ["N", 0.1667, 0.3333, 0.0664], ["N", 0.3333, 0.6667, 0.0664], ["N", 0.3333, 0.1667, 0.0664], ["N", 0.5, 0.5, 0.0664], ["N", 0.6667, 0.8333, 0.0664], ["N", 0.5, 0.0, 0.0664], ["N", 0.6667, 0.3333, 0.0664], ["N", 0.8333, 0.6667, 0.0664], ["N", 0.8333, 0.1667, 0.0664], ["Ga", 0.0, 0.5, 0.1066], ["Ga", 0.1667, 0.8333, 0.1066], ["Ga", 0.0, 0.0, 0.1066], ["Ga", 0.1667, 0.3333, 0.1066], ["Ga", 0.3333, 0.6667, 0.1066], ["Ga", 0.3333, 0.1667, 0.1066], ["Ga", 0.5, 0.5, 0.1066], ["Ga", 0.6667, 0.8333, 0.1066], ["Ga", 0.5, 0.0, 0.1066], ["Ga", 0.6667, 0.3333, 0.1066], ["Ga", 0.8333, 0.6667, 0.1066], ["Ga", 0.8333, 0.1667, 0.1066], ["N", 0.1667, 0.6667, 0.1197], ["N", 0.3333, 1.0, 0.1197], ["N", 0.1667, 0.1667, 0.1197], ["N", 0.3333, 0.5, 0.1197], ["N", 0.5, 0.8333, 0.1197], ["N", 0.5, 0.3333, 0.1197], ["N", 0.6667, 0.6667, 0.1197], ["N", 0.8333, 1.0, 0.1197], ["N", 0.6667, 0.1667, 0.1197], ["N", 0.8333, 0.5, 0.1197], ["N", 0.0, 0.8333, 0.1197], ["N", 1.0, 0.3333, 0.1197], ["Ga", 0.1667, 0.6667, 0.1599], ["Ga", 0.3333, 1.0, 0.1599], ["Ga", 0.1667, 0.1667, 0.1599], ["Ga", 0.3333, 0.5, 0.1599], ["Ga", 0.5, 0.8333, 0.1599], ["Ga", 0.5, 0.3333, 0.1599], ["Ga", 0.6667, 0.6667, 0.1599], ["Ga", 0.8333, 1.0, 0.1599], ["Ga", 0.6667, 0.1667, 0.1599], ["Ga", 0.8333, 0.5, 0.1599], ["Ga", 0.0, 0.8333, 0.1599], ["Ga", 1.0, 0.3333, 0.1599], ["N", 0.0, 0.5, 0.173], ["N", 0.1667, 0.8333, 0.173], ["N", 0.0, 0.0, 0.173], ["N", 0.1667, 0.3333, 0.173], ["N", 0.3333, 0.6667, 0.173], ["N", 0.3333, 0.1667, 0.173], ["N", 0.5, 0.5, 0.173], ["N", 0.6667, 0.8333, 0.173], ["N", 0.5, 0.0, 0.173], ["N", 0.6667, 0.3333, 0.173], ["N", 0.8333, 0.6667, 0.173], ["N", 0.8333, 0.1667, 0.173], ["Ga", 0.0, 0.5, 0.2132], ["Ga", 0.1667, 0.8333, 0.2132], ["Ga", 0.0, 0.0, 0.2132], ["Ga", 0.1667, 0.3333, 0.2132], ["Ga", 0.3333, 0.6667, 0.2132], ["Ga", 0.3333, 0.1667, 0.2132], ["Ga", 0.5, 0.5, 0.2132], ["Ga", 0.6667, 0.8333, 0.2132], ["Ga", 0.5, 0.0, 0.2132], ["Ga", 0.6667, 0.3333, 0.2132], ["Ga", 0.8333, 0.6667, 0.2132], ["Ga", 0.8333, 0.1667, 0.2132], ["N", 0.1667, 0.6667, 0.2263], ["N", 0.3333, 1.0, 0.2263], ["N", 0.1667, 0.1667, 0.2263], ["N", 0.3333, 0.5, 0.2263], ["N", 0.5, 0.8333, 0.2263], ["N", 0.5, 0.3333, 0.2263], ["N", 0.6667, 0.6667, 0.2263], ["N", 0.8333, 1.0, 0.2263], ["N", 0.6667, 0.1667, 0.2263], ["N", 0.8333, 0.5, 0.2263], ["N", 0.0, 0.8333, 0.2263], ["N", 1.0, 0.3333, 0.2263], ["H", 0.3333, 1.0, 0.2472], ["H", 0.1667, 0.1667, 0.2472], ["H", 0.3333, 0.5, 0.2472], ["H", 0.5, 0.8333, 0.2472], ["H", 0.6667, 0.6667, 0.2472], ["H", 0.6667, 0.1667, 0.2472], ["H", 0.8333, 0.5, 0.2472], ["H", 0.0, 0.8333, 0.2472], ["H", 1.0, 0.3333, 0.2472], ["O", 0.5268, 0.2802, 0.7388], ["O", 0.1161, 0.4528, 0.7564], ["B", 0.9567, 0.6649, 0.7718], ["O", 0.2427, 0.903, 0.7521], ["B", 0.8978, 0.6289, 0.8745], ["O", 0.5611, 0.0657, 0.8625], ["B", 0.8858, 0.1912, 0.8345], ["B", 0.7978, 0.1426, 0.6361], ["O", 0.7831, 0.5088, 0.8259], ["N", 0.7702, 0.8792, 0.7905], ["N", 0.7693, 0.638, 0.879], ["B", 0.1027, 0.4237, 0.9568], ["N", 0.586, 0.7001, 0.8668], ["O", 0.85, 0.7086, 0.6603], ["N", 0.162, 0.014, 0.9709], ["O", 0.0566, 0.3723, 0.6509], ["O", 0.7737, 0.5801, 0.7016], ["B", 0.5306, 0.6803, 0.8946], ["B", 0.8763, 0.4623, 0.7449], ["O", 0.8887, 0.6827, 0.613], ["B", 0.4363, 0.3125, 0.7951], ["O", 0.0449, 0.3923, 0.8017], ["B", 0.4527, 0.9343, 0.6368], ["O", 0.5828, 0.3023, 0.6907], ["O", 0.5134, 0.0424, 0.6154], ["B", 0.6546, 0.3921, 0.825], ["N", 0.5092, 0.8488, 0.6407], ["O", 0.3881, 0.6853, 0.68], ["B", 0.0954, 0.6472, 0.8555], ["B", 0.445, 0.0321, 0.852], ["B", 0.1193, 0.3026, 0.6397], ["O", 0.2547, 0.6958, 0.7436], ["B", 0.5673, 0.6392, 0.9459], ["N", 0.3248, 0.0059, 0.8404], ["B", 0.6997, 0.7903, 0.8143], ["O", 0.9215, 0.8038, 0.7208], ["N", 0.8204, 0.9358, 0.7412], ["N", 0.1887, 0.6743, 0.8794], ["O", 0.6104, 0.7584, 0.9608], ["N", 0.1495, 0.2665, 0.8875], ["O", 0.4069, 0.6845, 0.8989], ["B", 0.8411, 0.0739, 0.7471], ["B", 0.3982, 0.6363, 0.7051], ["B", 0.5674, 0.0648, 0.9423], ["B", 0.937, 0.7347, 0.6382], ["O", 0.0149, 0.0415, 0.7099], ["O", 0.3294, 0.1997, 0.81], ["B", 0.2143, 0.1189, 0.95], ["B", 0.756, 0.5249, 0.9495], ["O", 0.6587, 0.6931, 0.7565], ["B", 0.8386, 0.0278, 0.7955], ["O", 0.2216, 0.0852, 0.7335], ["O", 0.4029, 0.2684, 0.6615], ["B", 0.7473, 0.833, 0.7627], ["B", 0.019, 0.4233, 0.7763], ["O", 0.8897, 0.0844, 0.8208], ["N", 0.8587, 0.3331, 0.9231], ["O", 0.7667, 0.1939, 0.8355], ["B", 0.087, 0.2916, 0.8683], ["B", 0.2118, 0.5548, 0.7402], ["N", 0.2933, 0.9583, 0.7033], ["B", 0.7794, 0.2349, 0.7234], ["B", 0.1986, 0.7656, 0.7568], ["O", 0.7459, 0.3947, 0.961], ["B", 0.1413, 0.1306, 0.7214], ["O", 0.0888, 0.5624, 0.8347], ["O", 0.2514, 0.1095, 0.6115], ["N", 0.7337, 0.8804, 0.6135], ["B", 0.5807, 0.2524, 0.7159], ["B", 0.0589, 0.4222, 0.6245], ["N", 0.3296, 0.9187, 0.6512], ["O", 0.6441, 0.2943, 0.6134], ["N", 0.7544, 0.2818, 0.8823], ["O", 0.8166, 0.6411, 0.9642], ["O", 0.0219, 0.5045, 0.6129], ["B", 0.7488, 0.5985, 0.6748], ["N", 0.9382, 0.5496, 0.8925], ["B", 0.5196, 0.7436, 0.847], ["B", 0.6874, 0.2205, 0.8554], ["O", 0.1081, 0.3114, 0.965], ["N", 0.8931, 0.5995, 0.7449], ["B", 0.246, 0.3875, 0.7078], ["B", 0.2913, 0.2857, 0.6643], ["B", 0.8591, 0.3837, 0.9492], ["B", 0.3297, 0.1059, 0.8255], ["B", 0.4711, 0.726, 0.6581], ["O", 0.564, 0.3954, 0.8055], ["N", 0.0157, 0.3103, 0.8471], ["O", 0.3415, 0.3673, 0.9196], ["B", 0.8112, 0.638, 0.8157], ["O", 0.8461, 0.0616, 0.6474], ["O", 0.7181, 0.5145, 0.9231], ["N", 0.5543, 0.6772, 0.6439], ["N", 0.4943, 0.5005, 0.9586], ["O", 0.1169, 0.6729, 0.9278], ["O", 0.5127, 0.4858, 0.732], ["O", 0.8837, 0.6858, 0.7919], ["B", 0.5657, 0.6259, 0.7359], ["O", 0.4029, 0.3379, 0.7701], ["O", 0.6953, 0.1645, 0.6473], ["N", 0.0007, 0.0283, 0.6141], ["O", 0.078, 0.8185, 0.6447], ["O", 0.8477, 0.1633, 0.7273], ["N", 0.637, 0.0868, 0.9199], ["O", 0.6388, 0.168, 0.7197], ["N", 0.6023, 0.6494, 0.9156], ["B", 0.0876, 0.6325, 0.9014], ["B", 0.9145, 0.9224, 0.7228], ["O", 0.8454, 0.1997, 0.6106], ["B", 0.3313, 0.6992, 0.8778], ["N", 0.1695, 0.2134, 0.6468], ["O", 0.6123, 0.2805, 0.8412], ["O", 0.0028, 0.7016, 0.8553], ["B", 0.3958, 0.3749, 0.9451], ["B", 0.6132, 0.8115, 0.6305], ["O", 0.8547, 0.1161, 0.774], ["B", 0.8573, 0.4028, 0.8971], ["B", 0.5344, 0.3589, 0.6721], ["B", 0.1429, 0.1122, 0.6243], ["N", 0.6153, 0.4998, 0.6622], ["O", 0.2976, 0.3863, 0.6819], ["N", 0.2681, 0.7639, 0.9689], ["B", 0.3138, 0.9394, 0.6787], ["O", 0.1387, 0.3616, 0.6119], ["O", 0.5264, 0.6949, 0.7177], ["O", 0.395, 0.7388, 0.8523], ["B", 0.5656, 0.5522, 0.6395], ["O", 0.228, 0.8156, 0.6086], ["O", 0.4999, 0.0526, 0.9645], ["O", 0.8947, 0.4156, 0.7703], ["O", 0.1832, 0.2699, 0.7229], ["N", 0.2753, 0.5221, 0.718], ["B", 0.4833, 0.3704, 0.7468], ["B", 0.7355, 0.2136, 0.9086], ["O", 0.5241, 0.4862, 0.615], ["O", 0.5817, 0.7929, 0.8222], ["O", 0.0933, 0.7024, 0.7761], ["B", 0.2175, 0.2528, 0.9104], ["B", 0.2521, 0.9795, 0.7291], ["B", 0.8651, 0.9899, 0.6252], ["B", 0.8618, 0.6621, 0.722], ["B", 0.2043, 0.67, 0.9475], ["B", 0.6231, 0.1792, 0.6256], ["O", 0.8474, 0.3801, 0.7224], ["O", 0.9778, 0.4345, 0.9657], ["O", 0.3408, 0.2445, 0.9592], ["O", 0.2095, 0.5425, 0.9472], ["B", 0.2041, 0.8501, 0.634], ["N", 0.7469, 0.7091, 0.8295], ["B", 0.698, 0.604, 0.9061], ["B", 0.7036, 0.6831, 0.8585], ["B", 0.0541, 0.4295, 0.8285], ["O", 0.1645, 0.127, 0.925]]}, "definitions": "The barrier for holes is the channel's valence edge less the insulator's, and that for electrons is the insulator's conduction edge less the channel's. By our own rule, the glass's valence edge passes over one filled level for every 20 anions, which in oxides usually puts it 0.2 to 0.7 eV under the highest, and with nitrogen can put it further. Its conduction edge passes over up to as many empty levels that are spread over fewer than ten atoms.", "run_times": ["r²SCAN and HSE06 on the channel's crystal (4 atoms): 11 s on 16 vCPUs (Intel Xeon).", "melt, quench and vibrations of the glass with PET-MAD, 6 runs (136 atoms): 3,403 to 3,578 s each on 4 vCPUs (AMD EPYC).", "r²SCAN relaxation of the glass in the DFT code, 6 runs (136 atoms): 225 to 454 s each on 16 vCPUs (AMD EPYC).", "levels of the glass in the DFT code, once with HSE06 and twice with dielectric-dependent PBE0, 6 runs (136 atoms): 219 to 426 s each on 16 vCPUs (AMD EPYC, Intel Xeon).", "melt and quench of the insulator on the channel with PET-MAD, 10 runs (321 atoms): 818 to 4,338 s each on 16 vCPUs (AMD EPYC, Intel Xeon).", "r²SCAN relaxation of the stack in the DFT code, 10 runs (411 atoms): 404 to 1,639 s each on 16 vCPUs (AMD EPYC, Intel Xeon)."]}